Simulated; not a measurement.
{"film": "amorphous In–Ga–Zn oxide (In:Ga:Zn = 1:3:2)", "defect": "one added O", "series": "Added O atoms in amorphous In–Ga–Zn oxide (In:Ga:Zn = 1:3:2), from site to site", "method": "Plane-wave PAW DFT in our DFT code, at the one k-point (¼, ¼, ¼) and at the film's own fixed lattice. r²SCAN found the structures, with the middle of a smooth cutoff at 330 eV in the searches and then at 540 eV. HSE06, DD-PBE0 and HISS are single points at those structures, at 510 eV. DD-PBE0 has 1/ε∞ = 0.294 of exact exchange, by the film's calculated ε∞, and HISS is a double range-separated hybrid. An even number of electrons was relaxed without spin, and then tested for a lower magnetic state in r²SCAN, but in the hybrids only at a peroxide's saddles with a narrow gap. \"HSE06, relaxed\" is no single point, but has each structure converged again in HSE06. At each charge DFT relaxed starting structures about the site. Where a first round of those gave a form of the wanted sort, with an even number of electrons, a learned potential proposed more. The lowest form of that sort was taken, which needn't be the lowest in the cell. Where hops were searched, it then settled, step by step, into any lower minimum that it reaches with its charge kept, either over less than 0.2 eV or, if that minimum is no hop away, by a way no higher than its lowest hop. The film wasn't annealed about it. At −2 the added O is an oxide ion like the rest, and is taken to be the one that is left over when all O are matched to the perfect film's sites by the least movement. At 0 two O are bonded, as a peroxide. The first starts lay within about 3.5 Å of the chosen O, and were followed wherever they relaxed to. The charge −1, which has one hole within 4.2 Å of the added O, was searched from their forms. A single hole counts as trapped if two atoms have at least 0.45 of its spin in r²SCAN, by Hirshfeld's moments. r²SCAN tends to spread a hole, and to distort the film too little about it. It may find none where a hybrid would, and the hybrids' single points may bind one too weakly. That, or a missed form, would make the correlation energy U too low. So a hole was also relaxed in HSE06 directly, with the metals pushed back from one O near the defect, and the spin set there. It began from r²SCAN's lowest minimum, or from the form with no hole, and r²SCAN's starts may include its result. In \"HSE06, relaxed\", levels and comparisons between sites take the lower of the two forms, unless that hole went over 4.2 Å away. Where it's over 0.1 eV the lower, those comparisons leave out the other methods' values that involve this charge, as a film's means always do. They leave out those values in every method where HSE06's hole didn't stay at the defect, and r²SCAN's lies over 0.2 eV above one that spread or went elsewhere. A formation energy has the Fermi level at the same method's conduction edge, counts O from ½O₂ at rest, and has Kumagai and Oba's correction for a charge's images. A level (q/q′) is the Fermi level at which those charges' lowest forms tie. Unless they say otherwise, levels are counted from the same method's conduction edge in the perfect cell, with its atoms at rest, so a positive one is in the band. The valence edge is that cell's highest filled level, and a level under it means that the holes would rather be in the band. Two charges' forms may lie at different places, and what is calculated from both then includes the energy of that move. The edges are from a 2×2×2 mesh through Γ. Electrons that spread over more than a quarter of the atoms are the band's, and give no value. Atoms' charges and spins, lengths and harmonic wavenumbers are r²SCAN's, the last with all but the defect's own atoms held. A free energy adds the ideal gases, those atoms' modes and an O₂'s spin states, less the chosen O's three modes for each O of the film that those atoms include or replace, and no other change in the film's vibrations or edges. To see whether the glass itself had relaxed, each of r²SCAN's forms was undone and relaxed, which can miss a gain. A form one hop away wasn't, and may include one. It's the end of a hop that was recorded, and others may end lower. In, Ga and Zn count as bonded to O, F or N within 2.65, 2.35 and 2.5 Å, and to Cl within 0.35 more. Two anions are bonded within 2.1 Å, or 2.3 with Cl. A metal's count of O leaves out an added O₂. Its bond to O is broken or made if it passes that length by 0.15 Å on both sides. Coordinates are in Å from the middle of the defect's anions, or from the O that has most of a lone hole, as are a form's distances to the chosen site and to other forms. The film's change leaves out any atom that is added or taken out, with its bonds.", "film's_making": "The film is modelled by 8 cubic, periodic and stoichiometric cells of 168 atoms, with no surface and no hydrogen of their own. A learned potential cooled each from a melt, at 10 K/ps from 1,900 to 700 K, at no pressure. r²SCAN relaxed the cells to zero pressure, though a cube keeps a shear stress of about 1 GPa, and aged them: it put a vacancy (neutral, and +2) or a proton at each O, or a hydride beside each metal atom, relaxed, undid that and relaxed again, and kept any form that was over 0.04 eV lower with no O–O or metal–metal bond. A wider search can still find lower ones. A sputtered or ALD film isn't made so, and its structure may differ.", "known_errors": "At 30 sites of ten such defects in three compositions, r²SCAN's search was repeated with up to twice the starts and other random shakes. Of their 55 forms, 51 kept their energy within 0.05 eV. The other four differed by 0.3 to 0.5 eV (20 to 35% of r²SCAN's mean gap), two each way, so a search can miss a lower form. In cells four times as large, relaxed again in r²SCAN at the lower cutoff and with no new search, 55 formation energies moved by 0.13 eV, and 39 levels by 0.12 (root mean squares; both about 9% of that gap). Those of charged added O, of two holes and of two trapped electrons moved by up to 0.5. At the same structures, 16 r²SCAN levels differed in VASP by 0.04 eV, and 47 formation energies by 0.08 (root mean squares; 3 and 6% of that gap). From each method's conduction edge, 27 two-electron levels of added O, and of N, F or Cl in an O's place, lay on average 0.60 eV higher in r²SCAN than in the RPA with G₀W₀'s edge, and 0.42 higher in HSE06 (20 and 14% of G₀W₀'s gap). DD-PBE0's and HISS's differed from the RPA's by 2 and 4% of it (root mean squares).", "lab_check": "No energy or level of this defect in an amorphous film was compared with a measurement, so those and their trends with composition are unchecked. We found no sound measured energy of a peroxide of In, Ga or Zn. In crystals, the enthalpies of making Li₂O₂, SrO₂ and BaO₂ from their metals' oxides and O₂ were compared with measured ones, at 298 K and with r²SCAN's harmonic modes. HSE06's were too high by 0.29 eV for each added O (a root mean square; 49% of their size), which misses our bar of 0.2 eV, DD-PBE0's by 49%, HISS's by 41% and r²SCAN's by 27%. HSE06's changes between metals were off by 17% of the measured changes, within our bar of 50%. HSE06's gap of amorphous InGaZnO₄ is 21% under measured ones, and DD-PBE0's and HISS's are 8 to 9% over.", "cell": {"atoms": "In12 Ga36 Zn24 O96", "side_Å": 12.84, "film's_density_g/cm³": 5.48}, "site": "cell 8, site 108, an O that was chosen at random, apart from its cell's others", "cell's_gap_eV": {"r²SCAN": 1.59, "HSE06": 2.72, "DD-PBE0": 3.86, "HISS": 3.68, "HSE06, relaxed": 2.79}, "calculated_static_permittivity_in_the_correction": 11.3, "charges": [{"charge": "0", "starting_structures": "57", "it_is": "a peroxide ion", "bonds": ["O–O at 1.480 Å"], "its_anions": [{"atom": "O", "its_metals_(and_how_many_O_each_has)": "Ga at 1.96 Å (5 O), Zn at 2.13 Å (5 O)", "Bader_charge_e": -0.71}, {"atom": "O", "its_metals_(and_how_many_O_each_has)": "Ga at 1.94 Å (5 O), Ga at 2.19 Å (5 O)", "Bader_charge_e": -0.72}], "from_the_chosen_site_Å": 3.16, "film's_change": {"furthest_move": "Ga by 0.94 Å", "move_over_0.5_Å": "2 Ga and 1 Zn", "bonds_broken": "2 Ga–O and 1 Zn–O", "bonds_made": "2 Ga–O and 1 Zn–O"}, "atoms_within_3.5_Å_xyz": "O 0.46 0.39 -0.43; O -0.46 -0.39 0.43; Zn 1.84 0.91 1.11; Ga 1.11 -0.60 -1.99; Ga -0.64 -2.28 0.03; O 0.27 1.75 1.90; Ga -0.94 2.38 0.66; O 0.80 -2.28 -1.09; Ga -2.64 -0.16 0.39; O -2.30 1.52 -0.26; O -2.44 -1.58 -0.86; O -0.41 -0.55 -3.09; O 2.60 -0.78 1.73; O -0.54 -2.56 1.88; O -2.48 -0.25 2.30", "its_own_atoms'_wavenumbers_cm⁻¹": [887, 528, 442, 319, 286, 265], "highest_filled_Kohn–Sham_level,_where_it's_over_the_valence_edge_and_lies_at_the_defect,_from_the_conduction_edge_eV": {"r²SCAN": -1.31, "HSE06": -2.51, "DD-PBE0": -3.67, "HISS": -3.53, "HSE06, relaxed": -2.44}, "formation_energy_eV": {"r²SCAN": 0.48, "HSE06": 0.62, "DD-PBE0": 0.59, "HISS": 0.5, "HSE06, relaxed": 0.6}, "to_add_for_a_free_energy_eV": {"against": "0.2 bar of O₂"}}, {"charge": "−1", "starting_structures": "7", "its_anions": [{"atom": "O", "its_metals_(and_how_many_O_each_has)": "Zn at 1.88 Å (4 O), Ga at 1.95 Å (5 O), In at 2.14 Å (6 O)", "Bader_charge_e": -1.12, "spin": 0.32}], "atoms_with_at_least_0.1_of_the_hole's_spin": [{"atom": "O", "its_metals_(and_how_many_O_each_has)": "Zn at 1.88 Å (4 O), Ga at 1.95 Å (5 O), In at 2.14 Å (6 O)", "Bader_charge_e": -1.12, "spin": 0.32, "is_the_defect's_own_atom": true}, {"atom": "O", "its_metals_(and_how_many_O_each_has)": "Ga at 1.84 Å (4 O), Ga at 1.93 Å (5 O), In at 2.16 Å (6 O)", "Bader_charge_e": -1.15, "spin": 0.29, "from_the_first_Å": 2.39, "is_the_defect's_own_atom": false}, {"atom": "O", "its_metals_(and_how_many_O_each_has)": "Ga at 1.82 Å (4 O), Zn at 1.90 Å (4 O), In at 2.14 Å (5 O)", "Bader_charge_e": -1.21, "spin": 0.17, "from_the_first_Å": 4.77, "is_the_defect's_own_atom": false}, {"atom": "O", "its_metals_(and_how_many_O_each_has)": "Zn at 1.90 Å (4 O), Zn at 1.91 Å (4 O), In at 2.06 Å (5 O)", "Bader_charge_e": -1.22, "spin": 0.15, "from_the_first_Å": 2.76, "is_the_defect's_own_atom": false}], "from_the_chosen_site_Å": 9.81, "film's_change": {"furthest_move": "O by 0.97 Å", "move_over_0.5_Å": "3 O and 1 Zn", "bonds_broken": "1 Zn–O", "bonds_made": "2 Zn–O"}, "atoms_within_3.5_Å_xyz": "O 0.00 0.00 0.00; Zn 1.10 -1.51 -0.23; Ga -1.62 0.29 1.06; In -0.41 1.12 -1.77; O -2.21 0.47 -0.77; O 1.47 -1.68 1.63; O -1.75 -1.67 1.42; O 1.52 2.16 -1.15; O -1.13 1.80 2.04; O -0.07 -0.58 -3.05; O -1.08 2.85 -0.69; O 0.07 -3.07 -1.23; O 3.39 0.01 0.10; Zn -1.55 -3.03 0.01", "formation_energy_eV": {"r²SCAN": -0.3, "HSE06": 0.09, "DD-PBE0": -0.34, "HISS": -0.23, "HSE06, relaxed": -0.03}, "of_which_the_images'_correction_in_r²SCAN_eV": 0.1, "the_hole_as_it_relaxed_in_HSE06_directly,_with_that_method's_lengths_and_spins": {"its_anions": [{"atom": "O", "its_metals_(and_how_many_O_each_has)": "Zn at 1.93 Å (4 O), Ga at 2.02 Å (5 O), In at 2.18 Å (6 O)", "spin": 0.62}], "atoms_with_at_least_0.1_of_the_hole's_spin": [{"atom": "O", "its_metals_(and_how_many_O_each_has)": "Zn at 1.93 Å (4 O), Ga at 2.02 Å (5 O), In at 2.18 Å (6 O)", "spin": 0.62, "is_the_defect's_own_atom": true}, {"atom": "O", "its_metals_(and_how_many_O_each_has)": "Ga at 1.84 Å (4 O), Ga at 1.91 Å (5 O), In at 2.13 Å (6 O)", "spin": 0.27, "from_the_first_Å": 2.24, "is_the_defect's_own_atom": false}], "from_the_chosen_site_Å": 9.84, "from_the_other_charges'_forms_Å": {"0": 8.5, "−2": 0.2}, "film's_change": {"furthest_move": "O by 0.96 Å", "move_over_0.5_Å": "3 O and 1 Zn", "bonds_broken": "1 Zn–O", "bonds_made": "1 Zn–O"}, "formation_energy_eV": {"HSE06, relaxed": -0.03}}}, {"charge": "−2", "starting_structures": "39", "it_is": "an oxide ion", "its_anions": [{"atom": "O", "its_metals_(and_how_many_O_each_has)": "Zn at 1.88 Å (4 O), Ga at 1.93 Å (5 O), In at 2.12 Å (6 O)", "Bader_charge_e": -1.29}], "from_the_chosen_site_Å": 9.81, "film's_change": {"furthest_move": "O by 1.17 Å", "move_over_0.5_Å": "4 O and 1 Zn", "bonds_broken": "1 Zn–O", "bonds_made": "2 Zn–O"}, "atoms_within_3.5_Å_xyz": "O 0.00 0.00 0.00; Zn 0.93 -1.61 -0.28; Ga -1.72 0.15 0.85; In -0.58 0.91 -1.83; O -2.39 0.26 -0.93; O 1.37 2.04 -1.30; O -1.32 1.68 1.92; O 1.40 -2.01 1.55; O -1.90 -1.82 1.27; O -1.26 2.68 -0.80; O 3.24 -0.14 -0.01; O -0.24 -0.76 -3.16; Zn 2.63 -0.60 1.90; Ga 0.33 3.31 -0.35; Zn 0.16 1.23 3.13; Ga 2.99 1.56 -0.58; O -0.13 -3.21 -1.33", "its_own_atoms'_wavenumbers_cm⁻¹": [612, 450, 336], "highest_filled_Kohn–Sham_level,_where_it's_over_the_valence_edge_and_lies_at_the_defect,_from_the_conduction_edge_eV": {"r²SCAN": -0.93, "HSE06": -2.05, "DD-PBE0": -3.18, "HISS": -2.99, "HSE06, relaxed": -2.09}, "formation_energy_eV": {"r²SCAN": -1.3, "HSE06": -1.5, "DD-PBE0": -2.48, "HISS": -2.46, "HSE06, relaxed": -1.55}, "of_which_the_images'_correction_in_r²SCAN_eV": 0.46, "to_add_for_a_free_energy_eV": {"against": "0.2 bar of O₂", "100 °C": 0.4}}], "between_the_charges'_forms_in_r²SCAN_Å": {"0 and −1": 8.5, "0 and −2": 8.7, "−1 and −2": 0.3}, "levels_from_the_conduction_edge_eV": {"(0/−2)": {"r²SCAN": -0.89, "HSE06": -1.06, "DD-PBE0": -1.53, "HISS": -1.48, "HSE06, relaxed": -1.07}, "(0/−1)": {"r²SCAN": -0.79, "HSE06": -0.53, "DD-PBE0": -0.92, "HISS": -0.74, "HSE06, relaxed": -0.63}, "(−1/−2)": {"r²SCAN": -1.0, "HSE06": -1.59, "DD-PBE0": -2.15, "HISS": -2.23, "HSE06, relaxed": -1.52}}, "those_levels_over_the_valence_edge_eV": {"(0/−2)": {"r²SCAN": 0.7, "HSE06": 1.66, "DD-PBE0": 2.33, "HISS": 2.2, "HSE06, relaxed": 1.72}, "(0/−1)": {"r²SCAN": 0.8, "HSE06": 2.19, "DD-PBE0": 2.94, "HISS": 2.95, "HSE06, relaxed": 2.16}, "(−1/−2)": {"r²SCAN": 0.59, "HSE06": 1.14, "DD-PBE0": 1.72, "HISS": 1.45, "HSE06, relaxed": 1.27}}, "correlation_energy_U,_the_second_electron's_level_less_the_first's_eV": {"r²SCAN": -0.21, "HSE06": -1.06, "DD-PBE0": -1.22, "HISS": -1.49, "HSE06, relaxed": -0.89}, "stablest_of_these_charges_at_the_conduction_edge,_before_any_hop": {"r²SCAN": "−2", "HSE06": "−2", "DD-PBE0": "−2", "HISS": "−2", "HSE06, relaxed": "−2"}, "those_methods_agree_on_it": true, "note_on_the_runs": "A run of rough relaxations has up to four, with the time of all and the steps of the longest.", "run_times": ["rough r²SCAN relaxations of a search, in our DFT code, 38 runs (168 to 169 atoms): 132 to 2,775 s each on 4 vCPUs (AMD EPYC, Intel Xeon).", "relaxations with a learned potential, and not DFT, 2 runs (169 atoms): 4 to 7 s each on one shared H100.", "r²SCAN relaxation and single point, in our DFT code, 4 runs (168 to 169 atoms): 145 to 824 s each on 8 vCPUs (AMD EPYC, Intel Xeon).", "single points in HSE06, DD-PBE0, HISS, with the search for lower states, in our DFT code, 3 runs (169 atoms): 39 to 232 s each on one H100.", "HSE06 relaxation and single point, in our DFT code, 4 runs (169 atoms): 28 to 80 s each on one H100.", "r²SCAN force constants by finite differences, in our DFT code, 3 runs (168 to 169 atoms): 255 to 672 s each on 8 vCPUs (AMD EPYC, Intel Xeon).", "the molecule O₂ in each method, in our DFT code (2 atoms): 68 s on one H200.", "rough r²SCAN relaxations of a search, in our DFT code (168 atoms): 57 s on 8 vCPUs (Intel Xeon).", "single points in HSE06, DD-PBE0, HISS, with the search for lower states, in our DFT code (168 atoms): 42 s on one H200.", "HSE06 relaxation and single point, in our DFT code (168 atoms): 28 s on one H200.", "single points in r²SCAN, HSE06, DD-PBE0, HISS, with the search for lower states, in our DFT code (168 atoms): 141 s on one H200.", "single points in HSE06, with the search for lower states, in our DFT code (168 atoms): 35 s on one H200."]}